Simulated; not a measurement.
{"formula": "Si5O(PO4)6", "space_group": "R-3", "property": "Seebeck coefficient against doping and temperature", "of": {"carriers": "holes"}, "method": {"name": "Boltzmann equation at a constant relaxation time, on HSE06's bands with spin–orbit coupling, as our own script fitted them to its levels and r²SCAN's", "program": "The DFT code and BoltzTraP2 26.3.1", "known_error": "In our only tests with gaps over 1 eV in r²SCAN, on three oxides and TiCoSb, whose gaps reach 2.2 eV, it fell short of all 14 measured coefficients, typically by a third. Our checks add no k-points between the lines that a note describes, so a value can occasionally be off by several times what they show, above all where many bands cross near an edge, as in a supercell."}, "notes": ["Each mass is that of one parabolic band with as many holes and the same conductivity or Seebeck coefficient.", "The values without an axis are for grains of all orientations side by side.", "While one sign of carrier conducts, the coefficient depends on how the relaxation time changes with energy, and not on its length. The second set of values has scattering in proportion to the density of states, which in doped crystals missed measurements by more, nearly always falling short, and sometimes had the wrong sign.", "Doping only moves the Fermi level in the static crystal's bands, which is crude at 10²¹ per cm³. Phonon drag and polarons are left out, and whether the crystal can be so doped or so heated isn't calculated.", "The remaining notes are on the crystal's structure and ground state.", "The gap in r²SCAN is typically 20 to 30% too narrow, by our tests."], "caution": "Some of these results are doubtful; see the notes after them.", "values": {"net_doping_per_cm3": [1e+18, 1e+19, 1e+20, 1e+21], "seebeck_coefficient_microvolt_per_K": {"300 K": [739, 540, 342, 146], "600 K": [784, 586, 387, 186], "900 K": [807, 609, 410, 209]}, "seebeck_coefficient_with_scattering_by_density_of_states_microvolt_per_K": {"300 K": [702, 504, 309, 143], "600 K": [795, 596, 399, 206], "900 K": [818, 619, 421, 221]}, "seebeck_coefficient_by_axis_microvolt_per_K": {"a": {"300 K": [752, 554, 356, 160], "600 K": [798, 600, 401, 201], "900 K": [816, 618, 419, 218]}, "c": {"300 K": [722, 524, 326, 127], "600 K": [761, 562, 364, 160], "900 K": [789, 590, 392, 192]}}, "conductivity_over_relaxation_time_1e18_per_ohm_m_s": {"300 K": [0.0043, 0.043, 0.42, 3.7], "600 K": [0.003, 0.03, 0.29, 2.7], "900 K": [0.0023, 0.023, 0.23, 2.1]}, "conductivity_over_relaxation_time_by_axis_1e18_per_ohm_m_s": {"a": {"300 K": [0.0036, 0.036, 0.36, 3.3], "600 K": [0.0028, 0.028, 0.28, 2.6], "900 K": [0.0023, 0.023, 0.23, 2.2]}, "c": {"300 K": [0.0057, 0.057, 0.56, 4.7], "600 K": [0.0033, 0.033, 0.33, 2.8], "900 K": [0.0024, 0.024, 0.23, 2.1]}}, "fermi_level_below_the_valence_band_top_eV": {"300 K": [-0.16, -0.1, -0.04, 0.03], "600 K": [-0.38, -0.26, -0.14, -0.01], "900 K": [-0.61, -0.43, -0.25, -0.06]}, "conductivity_mass_in_electron_masses": {"300 K": [6.6, 6.6, 6.7, 7.5], "600 K": [9.5, 9.5, 9.6, 11], "900 K": [12, 12, 12, 13]}, "seebeck_mass_in_electron_masses": {"300 K": [6.7, 6.7, 6.6, 5.9], "600 K": [4.8, 4.7, 4.7, 4.3], "900 K": [3.8, 3.8, 3.8, 3.5]}, "highest_power_factor_over_relaxation_time_1e10_W_per_m_K2_s": {"300 K": 8.6, "600 K": 9.3, "900 K": 9.4}, "doping_at_that_power_factor_per_cm3": {"300 K": 6e+20, "600 K": 9e+20, "900 K": 1e+21}, "seebeck_coefficient_at_that_power_factor_microvolt_per_K": {"300 K": 186, "600 K": 197, "900 K": 209}, "gap_of_these_bands_eV": 7.84}, "structure": {"cell": {"a": 7.868, "c": 24.196}, "sites": [["Si", "3a", 0, 0, 0], ["Si", "6c", 0, 0, 0.1799], ["Si", "6c", 0, 0, 0.4342], ["P", "18f", 0.0191, 0.2856, 0.9075], ["O", "3b", 0, 0, 0.5], ["O", "18f", 0.0206, 0.8188, 0.4101], ["O", "18f", 0.0647, 0.2092, 0.9593], ["O", "18f", 0.0804, 0.8742, 0.7783], ["O", "18f", 0.0828, 0.87, 0.1374]], "relaxed_in": "r²SCAN", "starting_structure": "a calculated one from the Materials Project"}, "ground_state": {"method": "r²SCAN", "program": "dft", "energy_above_hull_meV_per_atom": 0, "magnetic_order": "none"}, "notes_on_the_results": {"notes": ["The holes are so heavy that they may hop rather than move in bands, which the calculation assumes.", "The bands are r²SCAN's, corrected by a fit to HSE06's own levels at 34 k-points. Near the edges the fit misses a point that is left out of it by about 1 meV, on average.", "The bands have a gap of 7.84 eV, against a gap of 6.69 eV in r²SCAN with spin–orbit coupling.", "Within 0.3 eV of their top, the valence bands have maxima at Γ (one valley, shared by 2 bands) and at a point near k = (0.38, 0.2, 0.53) (6 valleys, 0.27 eV lower). Here k is in the reciprocal axes of the conventional cell. Valleys with a barrier of under 15 meV between them count as one. Where two bands cross, the interpolation can make the crossing look like a valley.", "The sums count the calculated bands' states within 1.2 eV of the band edges, with BoltzTraP2's limit on the Fermi function's argument (fd._FD_XMAX) set to 60. For the second set, our script finds the mean squared velocity at each energy in bins of 0.005 meV, on up to eight randomly shifted k-meshes.", "BoltzTraP2 interpolated the bands from 233 k-points that symmetry leaves distinct, and misses further points near the edges by about 2 meV. The crystal's lattice planes lie up to 8.1 Å apart, so each k-point near a band edge was put on a line of 16 across the zone, at right angles to those planes. As a check, the sums were repeated with lines of half as many, and with a Fourier series that is smoother from one line to the next, each time with other random shifts. That changes the given tables of Seebeck coefficients and conductivities by 2% or less, with a coefficient's size taken as at least 86 μV/K and at most 500.", "The highest power factor is sought among the dopings of 10¹⁷ to 10²¹ per cm³ that give the coefficient the carriers' own sign, and leave the Fermi level within 0.5 eV of the gap. At 900 K it is still rising at one of those limits."]}, "run_times": {"this_property": ["r²SCAN+SOC single point with band energies, 4 runs (36 atoms, 25 k-points): from 14 s (bands at 4 k-points) to 62 s (bands at 52 k-points) on 16 vCPUs (AMD EPYC), summing to 2.2 min.", "Gaussian-process model of a hybrid's correction to the bands, 3 runs: 1 to 2 s each on 4 vCPUs (Intel Xeon), summing to 4 s.", "HSE06+SOC single point with band energies, 5 runs (36 atoms, 16 k-points, bands at 6 k-points, light settings): 96 s to 2.4 min each on 32 vCPUs (AMD EPYC), summing to 10 min.", "r²SCAN+SOC single point with band energies, 3 runs (36 atoms, 25 k-points): from 94 s (bands at 57 k-points) to 2.0 min (bands at 58 k-points) on 16 vCPUs (Intel Xeon), summing to 5.6 min.", "BoltzTraP2, band interpolation and Boltzmann transport, 3 runs (36 atoms, 15 bands): from 15 s (169 irreducible k-points) to 18 s (233 irreducible k-points) on 4 vCPUs (AMD EPYC), summing to 49 s.", "BoltzTraP2, band interpolation and search for valleys (36 atoms, 15 bands, 66 irreducible k-points): 1 s on 4 vCPUs (AMD EPYC).", "Together these used 7.6 vCPU-hours."]}}